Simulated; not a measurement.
{"formula": "Y5In2Ga2", "space_group": "Cmce", "property": "orbital make-up of the electronic states", "method": {"name": "r²SCAN, with Löwdin's projections of the states", "program": "our DFT code", "known_error": "In our tests on 61 crystals, our DFT code and VASP agreed within 0.05 eV on a centre and 1 point on a share nine times in ten, but another choice of orbitals often changes a share by 10 to 60% of itself, and typically moves a centre by 0.1 eV, or by 0.3 for an early metal's d and 0.7 for a metal's p."}, "notes": ["Our DFT code projects the states on free atoms' orbitals, made orthogonal by Löwdin's method, and our own script averages over energy, so counts and shares are approximate.", "A shell's centre is the mean energy of the middle 80% of its filled states, over all its element's atoms, and its marks are the means around their 10% and 90% points. Its count includes its share of the bonds, so a formally empty shell has one too.", "Energies are from the Fermi level, and states are counted down to −17 eV. A shell may have gaps between its marks, so its centre is a mean and needn't be a level. Weight in a distant band can pull a mark far out, and the centre too.", "Densities of states are of both spins, and are converged to about 5%, except beside narrow peaks and in dips. Those at the Fermi level are averaged over about 0.1 eV, so beside a steep edge they take in its tail.", "The rest of the states lies in shells that aren't named, such as most elements' outer s, or in no orbital, as between the atoms. Most metals' empty p shells aren't projected on, so their neighbours' counts and shares take in part of that weight.", "The d shell of Y is wide enough to take in part of the neighbours' states, so its weight in the filled states and at the Fermi level can be too high.", "These states are calculated without spin–orbit coupling, which would split In 5p."], "values": {"filled_shells": {"Y 4d": {"electrons_per_atom": 1.9, "centre_eV": -1.65, "lower_mark_eV": -5.4, "upper_mark_eV": -0.3}, "In 5s": {"electrons_per_atom": 1.2, "centre_eV": -5.58, "lower_mark_eV": -6.4, "upper_mark_eV": -3.5}, "In 5p": {"electrons_per_atom": 2.4, "centre_eV": -1.54, "lower_mark_eV": -3.6, "upper_mark_eV": -0.4}, "Ga 4s": {"electrons_per_atom": 1.1, "centre_eV": -6.24, "lower_mark_eV": -7.6, "upper_mark_eV": -4.1}, "Ga 4p": {"electrons_per_atom": 2.6, "centre_eV": -1.63, "lower_mark_eV": -4.3, "upper_mark_eV": -0.6}}, "states_at_the_fermi_level_per_eV_per_atom": 0.71, "mean_states_per_eV_per_atom_in_ranges_from_the_fermi_level": {"−1.5 to 0 eV": 0.86, "−0.3 to 0 eV": 0.52, "0 to 0.3 eV": 0.84, "0 to 1.5 eV": 0.77}, "shares_at_the_fermi_level_percent": {"Y 4d": 66, "In 5p": 23, "Ga 4p": 6, "In 5s": 1, "the rest": 4}, "states_at_the_fermi_level_per_eV_per_atom_of_its_element": {"Y 4d": 0.85, "In 5s": 0.034, "In 5p": 0.73, "Ga 4s": 0.008, "Ga 4p": 0.19}}, "structure": {"cell": {"a": 15.933, "b": 7.886, "c": 7.67}, "sites": [["Y", "4a", 0, 0, 0], ["Y", "16g", 0.1302, 0.1859, 0.3229], ["In", "8d", 0.2183, 0, 0], ["Ga", "8f", 0, 0.1166, 0.6193]], "relaxed_in": "r²SCAN", "starting_structure": "a calculated one from the Alexandria database"}, "ground_state": {"method": "r²SCAN", "program": "our DFT code", "energy_above_hull_meV_per_atom": 60, "magnetic_order": "none"}, "notes_on_the_results": {"notes": ["Within 1.5 eV of the Fermi level the density of states, per eV and atom and averaged over about 0.1 eV, is highest (1.28) at −0.85 eV. It stays above half of that from −1.63 to −0.43 eV, which reaches beyond those 1.5 eV. Within 1.5 eV of the Fermi level it is lowest (0.47) at −0.25 eV."]}, "run_times": {"this_property": ["Our DFT code, r²SCAN single point with density of states (18 atoms, 5×5×5 k-mesh, 900-point k-mesh for the density of states): 46 s on 16 vCPUs (AMD EPYC)."]}}